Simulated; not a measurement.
{"material": "InAs/ZnSe₀.₀₆₂₅Te₀.₉₃₇₅ on InAs(110)", "family": "junctions between semiconductors of different families", "design": {"substrate": "InAs", "face": "110", "first": "InAs", "second": "ZnSe0.0625Te0.9375"}, "junction": "InAs/ZnSe₀.₀₆₂₅Te₀.₉₃₇₅ on InAs(110)", "substrate": "InAs", "face": "110", "method": "VASP. Each layer is strained to the substrate's lattice and relaxed in r²SCAN+rVV10. Its band edges are HSE06's, plus the shift that spin–orbit coupling gives the valence edge in r²SCAN. A superlattice of the two, relaxed in r²SCAN, lines them up. An alloy's conduction edge is the centre of its lowest unfolded valley. Its valence edge comes from the centre of its cell's three top levels, split again by the standard three-band formula, with its parents' calculated splitting under this strain and the cell's own strength of spin–orbit coupling.", "check_against_measurements": {"summary": "Against 14 measured junctions between families, the barrier for holes missed by 0.38 eV on average and by up to 0.75. Ten have germanium or its tin alloy as one side, six of them from one laboratory, and all ten steps came out too large in size. Only two join a III–V to a II–VI, and both came out about 0.2 eV too small. The other two, with silicon and copper chloride, came out 0.6 eV too small, and silicon-rich layers were left out of these rules after that was seen. Ten were measured on (001), where the offset depends on the interface's make-up, and all were calculated on (110). Barriers for electrons missed by 0.34 on average, their changes were no better than predicting none, and the gaps weren't scored.", "properties": {"barrier for holes": {"bar": "missed, with values 0.38 eV off on average against a bar of 0.34, though its error in a change is 0.17 where predicting no change has 0.49", "least_change_taken_as_resolved": "0.65 eV"}}, "failed": {"barrier for electrons": "an error in a change of 0.34 eV, against a bar of 0.17 and 0.33 for predicting no change"}}, "limits": "The atoms are at rest and the interfaces abrupt. Each layer is taken as coherent and uniform, whether or not it could be grown so. This method's gaps are mostly too small, by up to about 0.3 eV in cubic III–V compounds, 0.5 in cubic II–VI ones and 0.9 in ZnO, so it can close a narrow gap that is really open. Real interfaces between families mix and dope each other, which is left out. Against the centre of the top levels in cells of 256 atoms, in r²SCAN without spin–orbit coupling, an alloy's valence edge was mostly within 0.04 eV, but up to 0.12 too low in alloys of very unlike anions, whose highest, partly localised level lay up to 0.18 above it. The small cell also mixes the valleys, so the conduction edge can lie 0.3 eV above the cell's lowest level, and is then uncertain by about 0.1.", "definition": "A barrier is the step in energy that a carrier meets in passing from the first layer into the second, as the mean of the superlattice's two interfaces. For electrons it is the second layer's conduction edge less the first's, and for holes the first layer's valence edge less the second's.", "barriers_eV": {"HSE06": {"electrons": 1.429, "holes": 0.291}, "HSE06 with spin–orbit coupling": {"electrons": 1.429, "holes": 0.144}}, "alignment_as_calculated": "of type I, with both carriers in the first layer, though its smaller barrier is near enough to zero for the method's error to change the type", "first_layer": {"material": "InAs", "cell": "four atoms", "unstrained_a_by_Vegards_law_A": 6.086, "mean_strain_in_plane_percent": 0.0, "strain_along_growth_axis_percent": -0.0, "mean_tensile_stress_in_plane_GPa": -0.0, "mean_bond_lengths_A": {"In–As": 2.635}, "band_gap_eV": {"HSE06": 0.407, "HSE06 with spin–orbit coupling": 0.3}, "HSE06_valleys_above_conduction_edge_eV": {"Γ": [-0.0], "L": [1.19, 1.19, 1.19, 1.19], "X": [1.74, 1.74, 1.74], "Δ": [1.8, 1.8, 1.8]}, "r2SCAN_splitting_of_top_two_valence_bands_eV": 0.0, "structure_before_relaxing": {"cell_A": [[4.303, 0.0, 0.0], [0.0, 6.086, 0.0], [0.0, 0.0, 4.303]], "symbols": ["In", "As", "In", "As"], "positions_A": [[0.0, 0.0, 1.076], [0.0, 1.522, 3.228], [2.152, 3.043, 3.228], [2.152, 4.564, 1.076]]}, "structure_after_relaxing": {"cell_A": [[4.303, 0.0, 0.0], [0.0, 6.086, 0.0], [0.0, 0.0, 4.303]], "symbols": ["In", "As", "In", "As"], "positions_A": [[0.0, 0.0, 1.076], [0.0, 1.522, 3.228], [2.152, 3.043, 3.228], [2.152, 4.564, 1.076]]}}, "second_layer": {"material": "ZnSe0.0625Te0.9375", "cell": "one special quasirandom structure of 32 atoms", "unstrained_a_by_Vegards_law_A": 6.059, "mean_strain_in_plane_percent": 0.45, "strain_along_growth_axis_percent": -0.27, "mean_tensile_stress_in_plane_GPa": 0.5, "mean_bond_lengths_A": {"Zn–Se": 2.501, "Zn–Te": 2.638}, "band_gap_eV": {"HSE06": 2.127, "HSE06 with spin–orbit coupling": 1.873}, "HSE06_valleys_above_conduction_edge_eV": {"Γ": [0.0], "L": [0.5, 0.5, 0.56, 0.56], "Δ": [0.84, 0.84, 0.86], "X": [0.92, 0.92, 0.89]}, "splitting_of_top_two_valence_bands_from_its_parents_under_this_strain_eV": 0.033, "small_cells_own_highest_level_above_the_valence_edge_eV": 0.001, "structure_before_relaxing": {"cell_A": [[8.607, 0.0, 0.0], [0.0, 12.172, 0.0], [0.0, 0.0, 8.546]], "symbols": ["Zn", "Se", "Zn", "Te", "Zn", "Te", "Zn", "Te", "Zn", "Te", "Zn", "Te", "Zn", "Te", "Zn", "Te", "Zn", "Te", "Zn", "Te", "Zn", "Te", "Zn", "Te", "Zn", "Te", "Zn", "Te", "Zn", "Te", "Zn", "Te"], "positions_A": [[0.0, 0.0, 1.068], [0.0, 1.522, 3.205], [2.152, 3.043, 3.205], [2.152, 4.564, 1.068], [0.0, 0.0, 5.341], [0.0, 1.522, 7.478], [2.152, 3.043, 7.478], [2.152, 4.564, 5.341], [0.0, 6.086, 1.068], [0.0, 7.608, 3.205], [2.152, 9.129, 3.205], [2.152, 10.65, 1.068], [0.0, 6.086, 5.341], [0.0, 7.608, 7.478], [2.152, 9.129, 7.478], [2.152, 10.65, 5.341], [4.303, 0.0, 1.068], [4.303, 1.522, 3.205], [6.455, 3.043, 3.205], [6.455, 4.564, 1.068], [4.303, 0.0, 5.341], [4.303, 1.522, 7.478], [6.455, 3.043, 7.478], [6.455, 4.564, 5.341], [4.303, 6.086, 1.068], [4.303, 7.608, 3.205], [6.455, 9.129, 3.205], [6.455, 10.65, 1.068], [4.303, 6.086, 5.341], [4.303, 7.608, 7.478], [6.455, 9.129, 7.478], [6.455, 10.65, 5.341]]}, "structure_after_relaxing": {"cell_A": [[8.607, 0.0, 0.0], [0.0, 12.172, 0.0], [0.0, 0.0, 8.545]], "symbols": ["Zn", "Se", "Zn", "Te", "Zn", "Te", "Zn", "Te", "Zn", "Te", "Zn", "Te", "Zn", "Te", "Zn", "Te", "Zn", "Te", "Zn", "Te", "Zn", "Te", "Zn", "Te", "Zn", "Te", "Zn", "Te", "Zn", "Te", "Zn", "Te"], "positions_A": [[-0.0, 0.078, 1.158], [0.0, 1.519, 3.203], [2.051, 2.953, 3.208], [2.136, 4.541, 1.091], [-0.0, 0.081, 5.246], [-0.0, 1.524, 7.477], [2.148, 3.043, 7.484], [2.136, 4.538, 5.322], [0.0, 6.081, 1.062], [0.0, 7.613, 3.201], [2.152, 9.132, 3.212], [2.134, 10.681, 1.084], [-0.0, 6.078, 5.335], [0.0, 7.612, 7.472], [2.144, 9.146, 7.481], [2.134, 10.684, 5.331], [4.303, -0.002, 1.066], [4.303, 1.533, 3.198], [6.556, 2.953, 3.208], [6.471, 4.541, 1.091], [4.303, 0.002, 5.329], [4.303, 1.528, 7.473], [6.459, 3.043, 7.484], [6.471, 4.538, 5.322], [4.303, 6.057, 1.079], [4.303, 7.612, 3.203], [6.455, 9.132, 3.212], [6.473, 10.681, 1.084], [4.303, 6.054, 5.323], [4.303, 7.604, 7.474], [6.462, 9.146, 7.481], [6.473, 10.684, 5.331]]}}, "superlattice_before_relaxing": {"cell_A": [[8.607, 0.0, 0.0], [0.0, 12.172, 0.0], [0.0, 0.0, 34.305]], "symbols": ["In", "As", "In", "As", "In", "As", "In", "As", "In", "As", "In", "As", "In", "As", "In", "As", "In", "As", "In", "As", "In", "As", "In", "As", "In", "As", "In", "As", "In", "As", "In", "As", "In", "As", "In", "As", "In", "As", "In", "As", "In", "As", "In", "As", "In", "As", "In", "As", "In", "As", "In", "As", "In", "As", "In", "As", "In", "As", "In", "As", "In", "As", "In", "As", "Zn", "Se", "Zn", "Te", "Zn", "Te", "Zn", "Te", "Zn", "Te", "Zn", "Te", "Zn", "Te", "Zn", "Te", "Zn", "Te", "Zn", "Te", "Zn", "Te", "Zn", "Te", "Zn", "Te", "Zn", "Te", "Zn", "Te", "Zn", "Te", "Zn", "Se", "Zn", "Te", "Zn", "Te", "Zn", "Te", "Zn", "Te", "Zn", "Te", "Zn", "Te", "Zn", "Te", "Zn", "Te", "Zn", "Te", "Zn", "Te", "Zn", "Te", "Zn", "Te", "Zn", "Te", "Zn", "Te", "Zn", "Te"], "positions_A": [[8.607, 0.0, 1.076], [8.607, 1.522, 3.228], [2.152, 3.043, 3.228], [2.152, 4.564, 1.076], [8.607, 0.0, 5.379], [8.607, 1.522, 7.531], [2.152, 3.043, 7.531], [2.152, 4.564, 5.379], [8.607, 0.0, 9.683], [8.607, 1.522, 11.834], [2.152, 3.043, 11.834], [2.152, 4.564, 9.683], [8.607, 0.0, 13.986], [8.607, 1.522, 16.138], [2.152, 3.043, 16.138], [2.152, 4.564, 13.986], [8.607, 6.086, 1.076], [8.607, 7.608, 3.228], [2.152, 9.129, 3.228], [2.152, 10.65, 1.076], [8.607, 6.086, 5.379], [8.607, 7.608, 7.531], [2.152, 9.129, 7.531], [2.152, 10.65, 5.379], [8.607, 6.086, 9.683], [8.607, 7.608, 11.834], [2.152, 9.129, 11.834], [2.152, 10.65, 9.683], [8.607, 6.086, 13.986], [8.607, 7.608, 16.138], [2.152, 9.129, 16.138], [2.152, 10.65, 13.986], [4.303, 0.0, 1.076], [4.303, 1.522, 3.228], [6.455, 3.043, 3.228], [6.455, 4.564, 1.076], [4.303, 0.0, 5.379], [4.303, 1.522, 7.531], [6.455, 3.043, 7.531], [6.455, 4.564, 5.379], [4.303, 0.0, 9.683], [4.303, 1.522, 11.834], [6.455, 3.043, 11.834], [6.455, 4.564, 9.683], [4.303, 0.0, 13.986], [4.303, 1.522, 16.138], [6.455, 3.043, 16.138], [6.455, 4.564, 13.986], [4.303, 6.086, 1.076], [4.303, 7.608, 3.228], [6.455, 9.129, 3.228], [6.455, 10.65, 1.076], [4.303, 6.086, 5.379], [4.303, 7.608, 7.531], [6.455, 9.129, 7.531], [6.455, 10.65, 5.379], [4.303, 6.086, 9.683], [4.303, 7.608, 11.834], [6.455, 9.129, 11.834], [6.455, 10.65, 9.683], [4.303, 6.086, 13.986], [4.303, 7.608, 16.138], [6.455, 9.129, 16.138], [6.455, 10.65, 13.986], [8.607, 0.078, 18.372], [8.607, 1.519, 20.417], [2.051, 2.953, 20.422], [2.136, 4.541, 18.305], [8.607, 0.081, 22.46], [8.607, 1.524, 24.691], [2.148, 3.043, 24.697], [2.136, 4.538, 22.536], [0.0, 6.081, 18.276], [8.607, 7.613, 20.415], [2.152, 9.132, 20.425], [2.134, 10.681, 18.298], [8.607, 6.078, 22.549], [8.607, 7.612, 24.685], [2.144, 9.146, 24.695], [2.134, 10.684, 22.545], [4.303, 12.17, 18.28], [4.303, 1.533, 20.412], [6.556, 2.953, 20.422], [6.471, 4.541, 18.305], [4.303, 0.002, 22.543], [4.303, 1.528, 24.687], [6.459, 3.043, 24.697], [6.471, 4.538, 22.536], [4.303, 6.057, 18.293], [4.303, 7.612, 20.417], [6.455, 9.132, 20.425], [6.473, 10.681, 18.298], [4.303, 6.054, 22.537], [4.303, 7.604, 24.688], [6.462, 9.146, 24.695], [6.473, 10.684, 22.545], [8.607, 0.078, 26.918], [8.607, 1.519, 28.962], [2.051, 2.953, 28.967], [2.136, 4.541, 26.851], [8.607, 0.081, 31.005], [8.607, 1.524, 33.236], [2.148, 3.043, 33.243], [2.136, 4.538, 31.082], [0.0, 6.081, 26.821], [8.607, 7.613, 28.96], [2.152, 9.132, 28.971], [2.134, 10.681, 26.843], [8.607, 6.078, 31.094], [8.607, 7.612, 33.231], [2.144, 9.146, 33.24], [2.134, 10.684, 31.09], [4.303, 12.17, 26.826], [4.303, 1.533, 28.957], [6.556, 2.953, 28.967], [6.471, 4.541, 26.851], [4.303, 0.002, 31.088], [4.303, 1.528, 33.233], [6.459, 3.043, 33.243], [6.471, 4.538, 31.082], [4.303, 6.057, 26.838], [4.303, 7.612, 28.962], [6.455, 9.132, 28.971], [6.473, 10.681, 26.843], [4.303, 6.054, 31.082], [4.303, 7.604, 33.233], [6.462, 9.146, 33.24], [6.473, 10.684, 31.09]]}, "superlattice_after_relaxing": {"cell_A": [[8.607, 0.0, 0.0], [0.0, 12.172, 0.0], [0.0, 0.0, 34.305]], "symbols": ["In", "As", "In", "As", "In", "As", "In", "As", "In", "As", "In", "As", "In", "As", "In", "As", "In", "As", "In", "As", "In", "As", "In", "As", "In", "As", "In", "As", "In", "As", "In", "As", "In", "As", "In", "As", "In", "As", "In", "As", "In", "As", "In", "As", "In", "As", "In", "As", "In", "As", "In", "As", "In", "As", "In", "As", "In", "As", "In", "As", "In", "As", "In", "As", "Zn", "Se", "Zn", "Te", "Zn", "Te", "Zn", "Te", "Zn", "Te", "Zn", "Te", "Zn", "Te", "Zn", "Te", "Zn", "Te", "Zn", "Te", "Zn", "Te", "Zn", "Te", "Zn", "Te", "Zn", "Te", "Zn", "Te", "Zn", "Te", "Zn", "Se", "Zn", "Te", "Zn", "Te", "Zn", "Te", "Zn", "Te", "Zn", "Te", "Zn", "Te", "Zn", "Te", "Zn", "Te", "Zn", "Te", "Zn", "Te", "Zn", "Te", "Zn", "Te", "Zn", "Te", "Zn", "Te", "Zn", "Te"], "positions_A": [[8.607, -0.103, 1.16], [8.607, 1.499, 3.24], [2.152, 3.025, 3.197], [2.153, 4.501, 1.019], [8.607, -0.029, 5.394], [8.607, 1.488, 7.55], [2.151, 3.011, 7.522], [2.151, 4.529, 5.368], [8.607, -0.029, 9.711], [8.607, 1.477, 11.879], [2.15, 3.006, 11.824], [2.151, 4.53, 9.677], [8.607, -0.035, 14.057], [8.607, 1.45, 16.238], [2.149, 2.932, 16.027], [2.154, 4.545, 13.964], [8.607, 5.986, 1.184], [8.607, 7.587, 3.258], [2.151, 9.11, 3.2], [2.155, 10.582, 1.019], [8.607, 6.054, 5.402], [8.607, 7.577, 7.548], [2.151, 9.099, 7.524], [2.151, 10.618, 5.369], [8.607, 6.053, 9.698], [8.607, 7.572, 11.85], [2.151, 9.095, 11.823], [2.151, 10.62, 9.678], [8.607, 6.064, 14.017], [8.607, 7.531, 16.198], [2.15, 9.023, 16.053], [2.155, 10.619, 13.974], [4.303, -0.099, 1.186], [4.303, 1.503, 3.259], [6.455, 3.025, 3.197], [6.454, 4.501, 1.019], [4.303, -0.032, 5.402], [4.303, 1.491, 7.548], [6.456, 3.011, 7.522], [6.456, 4.529, 5.368], [4.303, -0.031, 9.699], [4.303, 1.484, 11.854], [6.457, 3.006, 11.824], [6.456, 4.53, 9.677], [4.303, -0.026, 14.021], [4.303, 1.448, 16.194], [6.458, 2.932, 16.027], [6.453, 4.545, 13.964], [4.303, 5.994, 1.172], [4.303, 7.588, 3.253], [6.456, 9.11, 3.2], [6.452, 10.582, 1.019], [4.303, 6.053, 5.399], [4.303, 7.576, 7.548], [6.456, 9.099, 7.524], [6.456, 10.618, 5.369], [4.303, 6.052, 9.702], [4.303, 7.572, 11.856], [6.456, 9.095, 11.823], [6.456, 10.62, 9.678], [4.303, 6.072, 14.03], [4.303, 7.526, 16.227], [6.457, 9.023, 16.053], [6.452, 10.619, 13.974], [8.607, 0.18, 18.313], [8.607, 1.553, 20.419], [2.049, 2.983, 20.441], [2.132, 4.596, 18.339], [8.607, 0.104, 22.451], [8.607, 1.551, 24.678], [2.149, 3.065, 24.691], [2.137, 4.577, 22.543], [0.0, 6.167, 18.195], [8.607, 7.635, 20.399], [2.153, 9.148, 20.434], [2.133, 10.747, 18.337], [8.607, 6.114, 22.547], [8.607, 7.653, 24.681], [2.145, 9.187, 24.685], [2.136, 10.717, 22.539], [4.303, 12.261, 18.201], [4.303, 1.564, 20.397], [6.558, 2.983, 20.441], [6.475, 4.596, 18.339], [4.303, 0.033, 22.529], [4.303, 1.553, 24.681], [6.458, 3.065, 24.691], [6.469, 4.577, 22.543], [4.303, 6.131, 18.216], [4.303, 7.633, 20.4], [6.454, 9.148, 20.434], [6.474, 10.747, 18.337], [4.303, 6.094, 22.532], [4.303, 7.644, 24.682], [6.462, 9.187, 24.685], [6.471, 10.717, 22.539], [8.607, 0.102, 26.899], [8.607, 1.556, 28.931], [2.047, 2.991, 28.962], [2.136, 4.575, 26.843], [8.607, 0.109, 30.958], [8.607, 1.596, 33.158], [2.148, 3.144, 33.32], [2.132, 4.566, 31.088], [0.0, 6.116, 26.815], [8.607, 7.652, 28.952], [2.153, 9.17, 28.967], [2.136, 10.715, 26.839], [8.607, 6.111, 31.079], [8.607, 7.686, 33.196], [2.15, 9.243, 33.308], [2.132, 10.719, 31.094], [4.303, 12.204, 26.83], [4.303, 1.573, 28.954], [6.56, 2.991, 28.962], [6.471, 4.575, 26.843], [4.303, 0.028, 31.073], [4.303, 1.598, 33.2], [6.459, 3.144, 33.32], [6.475, 4.566, 31.088], [4.304, 6.09, 26.831], [4.303, 7.647, 28.951], [6.454, 9.17, 28.967], [6.471, 10.715, 26.839], [4.303, 6.067, 31.054], [4.303, 7.678, 33.164], [6.457, 9.243, 33.308], [6.475, 10.719, 31.094]]}, "run_times": ["r²SCAN+rVV10 relaxation of a strained layer in VASP, 2 runs (4 to 32 atoms): 54 to 1,709 s each on 16 vCPUs (AMD EPYC).", "r²SCAN and HSE06 levels of a strained layer in VASP, 2 runs (4 to 32 atoms): 94 to 2,226 s each on 16 vCPUs (AMD EPYC).", "r²SCAN levels of a strained layer, without and with spin–orbit coupling, in VASP, 2 runs (4 to 32 atoms): 46 to 702 s each on 16 vCPUs (AMD EPYC).", "r²SCAN relaxation of the superlattice in VASP (128 atoms): 4,356 s on 60 vCPUs (AMD EPYC)."]}